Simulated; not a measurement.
{"formula": "BiScO3", "space_group": "C2/c", "property": "point defect", "of": {"defect": "Zr on Sc's site", "site": ["Sc", "4e", 0, 0.2479, 0.25]}, "method": {"name": "HSE06 supercell at one k-point, with the atoms held where r²SCAN left them after a search in PBEsol, and corrected for its size", "program": "VASP 6.6.1, with our DFT code for the band gap and the permittivities, and pydefect 0.10.1 for the correction", "known_error": "Twenty donors' levels were 0.13 eV from measured ones on average, but the eight deeper than 0.1 eV were 0.3 off and the worst 1.2."}, "notes": ["Charges from +1 to −1 were calculated, in a supercell of 60 atoms whose images lie 9.9 Å apart. There, at one mean-value k-point, away from Γ, VASP relaxed eleven defect structures with PBEsol, and then, with r²SCAN, the best at each charge that the defect held. A relaxation stops, often at its first step in the second functional, once it is predicted to gain under 4 meV more in the first or 8 meV in the second, and that gain is counted. One that runs out of steps may have up to 50 meV left. The size correction (after Kumagai and Oba) uses a static permittivity of 22 to 55 by axis. Of two sites it is on the one that is lowest at a charge of +1, by 0.03 eV in PBEsol. Its other charges were started only there, and on another site its levels may differ.", "Where Zr has a partly filled d or f shell, its levels are less sure, since its structures and spins are r²SCAN's, and a hybrid too can misplace such a shell.", "Only the nearest neighbours are listed, so longer bonds may be left out.", "In such a compound of Bi, HSE06's gap may be too wide as well as too narrow, and the levels' depths err with it.", "The remaining notes are on the crystal's structure and ground state.", "With spin–orbit coupling a gap in r²SCAN is usually too narrow, so it needn't be nearer the real one than the gap without."], "caution": "Some of these results are doubtful; see the notes after them.", "values": {"host_band_gap_eV": 3.89, "stable_charges": null, "transition_levels": [{"charges": "+1/-1", "above_valence_band_eV": null, "below_conduction_band_eV": null}]}, "structure": {"cell": {"a": 9.889, "b": 5.834, "c": 10.063, "beta": 108.47}, "sites": [["Bi", "8f", 0.1354, 0.1826, 0.6337], ["Sc", "4c", 0.25, 0.25, 0], ["Sc", "4e", 0, 0.2479, 0.25], ["O", "8f", 0.0809, 0.182, 0.082], ["O", "8f", 0.1474, 0.0317, 0.8344], ["O", "8f", 0.1602, 0.4642, 0.3673]], "relaxed_in": "r²SCAN", "starting_structure": "a calculated one from the Materials Project"}, "ground_state": {"method": "r²SCAN", "program": "our DFT code", "energy_above_hull_meV_per_atom": 25, "magnetic_order": "none"}, "notes_on_the_results": {"notes": ["VASP then ran HSE06 on four of the defect's structures and on the perfect cell, with the atoms held. Those are the states that were stable in r²SCAN or might become so, and the hybrid hasn't tested any other charge. The valence-band top is the perfect cell's highest level, moved by r²SCAN's step from its k-point to the true top, and the gap of 3.9 eV is HSE06's by our DFT code. These values leave out spin–orbit coupling, which narrows the ground state's gap by 0.28 eV.", "As the Fermi level rises through the gap, the defect's charge seems to go from +1 to −1. (+1/−1) isn't settled: at a charge of 0, the study in r²SCAN, with self-interaction taken out, traps its electron, and the hybrid binds it less than that study does, and by under 0.6 eV if at all, on a structure from that study. Whatever that state's energy, the charges +1 and −1 cross 3.51 eV above the valence-band top and 0.38 eV below the conduction-band bottom, so the donor level is at least that deep. The charge of −1 may not be stable at all, since the state at a charge of 0 may lie lower.", "Counting from the valence-band top, the study from r²SCAN's energies, in the same gap, has (+1/0) at 3.24 eV; (0/−1) unsettled at 3.56 eV. That study's energy at a charge of 0 isn't plain r²SCAN's, whose self-interaction tends to spread a carrier. The trapped electron's energy is taken from its orbital, as calculated in the same structure without that carrier.", "At a charge of +1, it has 6 O at 2.04 to 2.18 Å, where Sc had 6 O at 2.08 to 2.17 Å. At a charge of −1, it has 6 O at 2.00 to 2.22 Å, where Sc had 6 O at 2.08 to 2.17 Å, and one O atom has moved 1.0 Å off its site.", "With self-interaction taken out, the study in r²SCAN traps an electron 0.65 eV from the conduction-band bottom, at a charge of 0. Methods can differ by half an eV or more on such a carrier, even on one structure.", "These further numbers aren't settled. A state at a charge of 0 isn't counted, since a carrier is bound less than in r²SCAN with its self-interaction taken out. If it is counted, then by HSE06's own states, at +1, 0 and −1, the metastable (+1/0) lies 0.26 eV below the conduction-band bottom.", "The remaining notes are on the crystal's structure and ground state.", "The crystal's relaxation began in space group Cc with 20 atoms in the primitive cell, and ended within 0.03 Å of the higher symmetry of space group C2/c.", "Without spin–orbit coupling, a wide gap in r²SCAN of an oxide of Bi is typically within about 10% of the measured edge of absorption."]}, "run_times": {"this_property": ["Our DFT code, r²SCAN single point (20 atoms, 32 k-points): 11 s on 4 vCPUs (AMD EPYC).", "Our DFT code, r²SCAN single point (20 atoms, 192 k-points): 18 s on 16 vCPUs (AMD EPYC).", "Our DFT code, HSE06 single point with band energies (20 atoms, 24 k-points, bands at 1 k-point): 76 s on 16 vCPUs (AMD EPYC).", "Our DFT code, r²SCAN single point with band energies (20 atoms, 64 k-points, bands at 4 k-points): 17 s on 4 vCPUs (AMD EPYC).", "Our DFT code, r²SCAN DFPT Γ-point phonons, permittivity and Born charges with their ground state (20 atoms, 32 k-points, further k-points of its own for the field's response): 2.5 min on 4 vCPUs (AMD EPYC 9R45).", "Our DFT code, r²SCAN DFPT Γ-point phonons with their ground state (20 atoms, 147 k-points): 7 s on one H100 GPU.", "pydefect, finite-size charge corrections, 21 runs: 2 to 3 s each on 4 vCPUs, summing to 49 s.", "Its runs, timed or not, include those on the perfect crystal, and the semilocal search for the defect's structures."]}}